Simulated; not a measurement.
{"formula": "Rb3LaCe2Se6", "space_group": "C2/m", "property": "magnetic ground state among collinear orders", "method": {"name": "r²SCAN+rVV10", "program": "dft", "known_error": "On compounds of Ce, Yb and the actinides in our tests, it told rightly whether a magnet has a net moment or is an antiferromagnet in 29 of 41, and gave moments to 30 of 43 that have no magnetic order. Its competing phases and elements may have used any of our builds. Put on one zero, their energies agreed within 0.13 meV per atom in nine of ten, but about one magnetic run in fifty ended in another state."}, "notes": ["The moments are spins alone, and a site's is that within a sphere whose radius is about 0.4 of its atom's shortest bond.", "r²SCAN leaves the 4f electron of trivalent Ce at the Fermi level, which can make an insulator a metal. A partly filled 4f shell has several states in r²SCAN, and a calculation can end in one that is up to 0.1 eV per atom above the lowest.", "The moment on Ce is the spin alone, without the orbital moment, which opposes the spin and is usually larger."], "caution": "Some of these results are doubtful; see the notes after them.", "values": {"magnetic_order": "antiferromagnetic", "kind_of_order_is_decided_in_this_method": false, "net_moment_μB_per_formula_unit": 0.0, "site_moments_μB": {"Ce": [1.02, -1.02]}, "list_of_orders": [{"order": "spins opposed in all of the Ce–Ce pairs at 4.41 Å and none at 8.28 Å", "energy_meV_per_magnetic_atom": -0.5}, {"order": "the ground state's order (spins opposed in all of the Ce–Ce pairs at 4.41 Å and all at 8.28 Å)", "energy_meV_per_magnetic_atom": -0.5}, {"order": "spins opposed in 2/3 of the Ce–Ce pairs at 4.41 Å and none at 8.28 Å", "energy_meV_per_magnetic_atom": -0.1}, {"order": "spins opposed in 2/3 of the Ce–Ce pairs at 4.41 Å and all at 8.28 Å", "energy_meV_per_magnetic_atom": -0.1}, {"order": "parallel spins", "energy_meV_per_magnetic_atom": 0}]}, "structure": {"cell": {"a": 7.638, "b": 13.23, "c": 8.279, "beta": 107.91}, "sites": [["Rb", "2a", 0, 0, 0], ["Rb", "4g", 0, 0.3335, 0], ["La", "2d", 0, 0.5, 0.5], ["Ce", "4h", 0, 0.1668, 0.5], ["Se", "4i", 0.2319, 0, 0.7035], ["Se", "8j", 0.2359, 0.3321, 0.7035]], "relaxed_in": "r²SCAN+rVV10", "starting_structure": "a calculated one from the Alexandria database"}, "ground_state": {"method": "r²SCAN+rVV10", "program": "dft", "energy_above_hull_meV_per_atom": 0}, "notes_on_the_results": {"notes": ["By their coarse meshes of k-points, the list's energies can be several meV off.", "The lowest orders that were compared lie within 1 meV per magnetic atom of each other, so in this method the crystal would order only below about 10 K, if at all, unless other pairs of spins couple more strongly.", "The magnetic order is undecided, since the lowest states are too close to rank with confidence. One of them has a net moment of 2.0 μB per formula unit, and the values are for another. Spins are opposed in all of the Ce–Ce pairs at 4.41 Å. The spins form alternating (010) layers, 2.2 to 4.4 Å apart.", "This is the lowest state found from 11 collinear starts. The list's distances and energies, per Ce, are from rougher runs with fewer k-points, on the structure relaxed from parallel spins. With the full k-points, and relaxed only where that promised a gain, this state lies 0.5 meV per Ce below parallel spins. Relaxing this order promised next to no gain, so its structure is the one to which the parallel start relaxed. The gap depends on the order: in r²SCAN+rVV10 and on the same k-points, another state, with a net moment of 2.0 μB per formula unit, has a gap that is 0.11 eV narrower. The list leaves out further states, from −0.1 up.", "Beside the open 4f shell of trivalent Ce, the gap in r²SCAN+rVV10 usually opens at the 4f levels, and one of this size was typically a third of HSE06's in our tests."]}}